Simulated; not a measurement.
{"material": "amorphous InYO₃ on GaN", "family": "amorphous insulators on GaN and silicon carbide", "design": {"channel": "GaN", "host": "Y", "guest": "In", "share": 0.5, "nitrogen": 0}, "what": "one cell of amorphous InYO₃", "formula": "In21Y21O63", "method": "Quenched from the melt with the learned potential PET-MAD, which also gave the vibrations, and relaxed with its cell in r²SCAN (our DFT code). The gap with vibrations is from one snapshot, so its difference from the gap at rest is noisy. A gap is at Γ. It passes over one filled level for every 20 anions, and up to as many empty ones that are spread over fewer than ten atoms. The optical permittivity is from r²SCAN in VASP.", "check_against_measurements": {"summary": "Barriers for holes were compared with 18 photoemission values from three groups, mostly of simple oxides on GaN. A change of insulator within one group's values was 0.63 eV off, against 1.03 eV for predicting no change, but among the metal oxides alone it was hardly better than predicting no change. Barriers for electrons failed the same check (1.6 eV off, no better than no change), and oxynitrides, the interface's own dipole and the other properties are unchecked.", "properties": {"barrier for holes": {"bar": "missed, with an error in a change of 0.63 eV, where 0.5 was allowed and predicting no change gives 1.03", "least_change_taken_as_resolved": "0.65 eV"}}, "failed": {"barrier for electrons": "an error in a change of 1.63 eV, against a bar of 0.50 and 1.60 for predicting no change"}}, "known_limit": "Against 12 measured cases on GaN and SiC, ten of this method's conduction edges were within about 0.8 eV, as often high as low. MgO's was about 3 eV too low, and that of an oxide of Al and Ti 1.5 eV too high. So a change in the barrier for electrons between insulators was no better than predicting none.", "caveats": ["By our own rule, a cell is partly crystallised if its cations' strongest Bragg peak is over half a perfect crystal's. Glassy ones have 0.15 to 0.4 of it, and some lie between.", "The hybrid's gaps of these glasses can miss those of real films by about 2 eV either way. Silica's is 9.9 eV against a measured 8.9 (Afanas'ev and Stesmans, 2000), and MgO's barriers on GaN are 2.3 eV for holes and 0.1 for electrons, against a measured 1.2 and 2.8 (Supardan and colleagues, 2019)."], "quench_ps": 13.8, "partly_crystallised": false, "density_g_cm3": 5.685, "optical_permittivity_zz": 3.961, "gap_ev": {"r2scan": 2.488, "hse06": 3.474, "dielectric_dependent_pbe0": 4.227, "dielectric_dependent_pbe0_with_vibrations": 3.984}, "cations": {"In": {"anions_around": 5.048, "median_bond_angstrom": 2.135}, "Y": {"anions_around": 6.381, "median_bond_angstrom": 2.296}}, "largest_force_left_ev_angstrom": 0.024, "structure_from_learned_potential": {"lattice_angstrom": [[11.558, 0.0, 0.0], [0.0, 11.558, 0.0], [0.0, 0.0, 11.558]], "sites_fractional": [["O", 0.393, 0.956, 0.6658], ["Y", 0.6223, 0.5563, 0.308], ["O", 0.8945, 0.2838, 0.8617], ["O", 0.628, 0.7476, 0.3181], ["O", 0.8934, 0.9076, 0.8194], ["O", 0.4505, 0.7768, 0.5003], ["In", 0.948, 0.2959, 0.0335], ["In", 0.0766, 0.5668, 0.5682], ["Y", 0.4374, 0.8089, 0.3079], ["In", 0.3885, 0.339, 0.2186], ["In", 0.2516, 0.581, 0.7876], ["In", 0.1445, 0.8962, 0.3018], ["In", 0.1098, 0.3672, 0.3546], ["O", 0.5861, 0.1619, 0.0708], ["O", 0.5226, 0.9061, 0.1649], ["O", 0.0385, 0.759, 0.9436], ["In", 0.2441, 0.6105, 0.2962], ["O", 0.4191, 0.4046, 0.0536], ["O", 0.9565, 0.1871, 0.6541], ["Y", 0.128, 0.4776, 0.0702], ["O", 0.1553, 0.9914, 0.6179], ["O", 0.9839, 0.8147, 0.3342], ["Y", 0.8391, 0.3538, 0.2922], ["In", 0.5316, 0.0446, 0.5959], ["O", 0.7831, 0.289, 0.121], ["O", 0.8981, 0.0039, 0.4968], ["O", 0.482, 0.4232, 0.5799], ["O", 0.9509, 0.4868, 0.9962], ["O", 0.1104, 0.6444, 0.1666], ["Y", 0.4384, 0.5976, 0.0415], ["Y", 0.4637, 0.8024, 0.7772], ["In", 0.4823, 0.0211, 0.035], ["O", 0.826, 0.6401, 0.7716], ["Y", 0.9492, 0.1022, 0.8202], ["O", 0.5387, 0.9303, 0.8938], ["O", 0.1286, 0.9191, 0.1238], ["O", 0.2235, 0.7556, 0.3927], ["O", 0.796, 0.7236, 0.5061], ["In", 0.9755, 0.7418, 0.779], ["O", 0.7526, 0.9239, 0.0192], ["Y", 0.8409, 0.2982, 0.566], ["O", 0.628, 0.892, 0.6804], ["Y", 0.3187, 0.3256, 0.6099], ["Y", 0.6104, 0.3527, 0.047], ["O", 0.3252, 0.6956, 0.673], ["Y", 0.0586, 0.117, 0.5128], ["O", 0.7823, 0.0036, 0.2298], ["In", 0.7648, 0.5681, 0.5949], ["O", 0.9645, 0.287, 0.4243], ["O", 0.7542, 0.1035, 0.8708], ["In", 0.7576, 0.1043, 0.0757], ["O", 0.4328, 0.1816, 0.4965], ["O", 0.7105, 0.4608, 0.9219], ["Y", 0.2566, 0.0209, 0.7938], ["O", 0.2399, 0.4377, 0.2413], ["O", 0.0124, 0.3588, 0.1966], ["O", 0.6089, 0.9665, 0.4497], ["O", 0.7284, 0.4006, 0.6965], ["O", 0.5378, 0.3081, 0.8657], ["O", 0.2036, 0.2572, 0.4658], ["In", 0.7111, 0.9292, 0.8383], ["O", 0.3444, 0.7158, 0.1609], ["O", 0.4978, 0.6359, 0.8722], ["O", 0.8495, 0.7489, 0.1289], ["O", 0.3543, 0.4361, 0.7797], ["O", 0.3225, 0.9481, 0.3795], ["In", 0.9561, 0.6537, 0.2623], ["Y", 0.5558, 0.486, 0.7695], ["In", 0.4144, 0.5946, 0.5379], ["Y", 0.2083, 0.7728, 0.0223], ["O", 0.551, 0.3646, 0.2831], ["O", 0.2522, 0.5859, 0.9684], ["In", 0.3011, 0.1228, 0.3781], ["Y", 0.7889, 0.5823, 0.0463], ["O", 0.3032, 0.8431, 0.8768], ["In", 0.6299, 0.7954, 0.5216], ["O", 0.7207, 0.4519, 0.4464], ["In", 0.6979, 0.8503, 0.182], ["O", 0.2895, 0.2032, 0.7471], ["O", 0.8175, 0.5374, 0.2354], ["O", 0.6094, 0.5544, 0.1189], ["In", 0.7576, 0.0479, 0.3972], ["Y", 0.9473, 0.8978, 0.0297], ["O", 0.3113, 0.1817, 0.2092], ["In", 0.9356, 0.8333, 0.504], ["O", 0.6498, 0.1835, 0.6244], ["O", 0.9446, 0.1082, 0.0454], ["O", 0.1041, 0.0356, 0.9035], ["O", 0.9243, 0.4723, 0.6039], ["O", 0.155, 0.295, 0.0003], ["O", 0.3308, 0.0991, 0.9737], ["Y", 0.2707, 0.8501, 0.5556], ["O", 0.592, 0.6293, 0.6231], ["O", 0.2439, 0.5, 0.5532], ["O", 0.0617, 0.5463, 0.3844], ["Y", 0.58, 0.3053, 0.4681], ["Y", 0.1631, 0.1115, 0.0753], ["In", 0.6891, 0.2465, 0.7929], ["O", 0.1216, 0.0697, 0.3345], ["O", 0.0752, 0.5669, 0.7606], ["O", 0.0529, 0.7495, 0.609], ["Y", 0.8972, 0.4655, 0.807], ["O", 0.7427, 0.2233, 0.4038], ["O", 0.4281, 0.5893, 0.3522], ["Y", 0.3402, 0.2886, 0.9052]]}, "structure_after_r2scan": {"lattice_angstrom": [[11.478, -0.083, -0.034], [-0.083, 11.606, 0.126], [-0.034, 0.126, 11.593]], "sites_fractional": [["O", 0.3919, 0.9556, 0.6656], ["Y", 0.6238, 0.5577, 0.3079], ["O", 0.8885, 0.2848, 0.861], ["O", 0.6299, 0.7478, 0.3192], ["O", 0.8929, 0.9082, 0.8202], ["O", 0.4509, 0.7774, 0.5015], ["In", 0.9479, 0.296, 0.0329], ["In", 0.0797, 0.5691, 0.5686], ["Y", 0.4387, 0.8106, 0.3091], ["In", 0.3872, 0.3382, 0.2175], ["In", 0.2543, 0.5827, 0.7939], ["In", 0.1459, 0.8961, 0.3011], ["In", 0.1104, 0.3699, 0.3582], ["O", 0.5863, 0.1613, 0.0679], ["O", 0.5253, 0.9065, 0.1653], ["O", 0.0372, 0.7577, 0.9424], ["In", 0.2458, 0.6108, 0.2971], ["O", 0.4186, 0.4036, 0.0521], ["O", 0.9576, 0.1864, 0.6546], ["Y", 0.1285, 0.4757, 0.0738], ["O", 0.1552, 0.99, 0.616], ["O", 0.9849, 0.8133, 0.3346], ["Y", 0.839, 0.3525, 0.2912], ["In", 0.5326, 0.0448, 0.5953], ["O", 0.783, 0.288, 0.1205], ["O", 0.8953, 0.0036, 0.4975], ["O", 0.4821, 0.4222, 0.58], ["O", 0.9523, 0.4855, 0.9958], ["O", 0.1107, 0.6421, 0.1659], ["Y", 0.4395, 0.5981, 0.0437], ["Y", 0.4615, 0.802, 0.7771], ["In", 0.4817, 0.0196, 0.0334], ["O", 0.8276, 0.6409, 0.7679], ["Y", 0.9478, 0.1047, 0.8213], ["O", 0.5364, 0.9271, 0.8952], ["O", 0.1305, 0.9177, 0.1226], ["O", 0.2265, 0.755, 0.3912], ["O", 0.7958, 0.7256, 0.5074], ["In", 0.977, 0.7442, 0.7767], ["O", 0.7541, 0.9236, 0.0204], ["Y", 0.8413, 0.2997, 0.5678], ["O", 0.6269, 0.8913, 0.6823], ["Y", 0.3169, 0.3254, 0.6094], ["Y", 0.6104, 0.3533, 0.0461], ["O", 0.3239, 0.6937, 0.6707], ["Y", 0.0562, 0.1158, 0.5131], ["O", 0.7823, 0.0055, 0.2309], ["In", 0.7655, 0.5672, 0.593], ["O", 0.9635, 0.2871, 0.4259], ["O", 0.7517, 0.1017, 0.8704], ["In", 0.7576, 0.1031, 0.0746], ["O", 0.4317, 0.1814, 0.4967], ["O", 0.7097, 0.4652, 0.9224], ["Y", 0.2548, 0.0191, 0.7918], ["O", 0.2422, 0.4388, 0.2434], ["O", 0.0138, 0.3568, 0.1979], ["O", 0.6077, 0.9671, 0.451], ["O", 0.7285, 0.4025, 0.6978], ["O", 0.5374, 0.309, 0.8663], ["O", 0.2039, 0.2553, 0.4655], ["In", 0.7098, 0.9286, 0.8398], ["O", 0.3465, 0.7157, 0.1605], ["O", 0.4929, 0.6338, 0.8711], ["O", 0.8517, 0.749, 0.1292], ["O", 0.3513, 0.4359, 0.7782], ["O", 0.3242, 0.9489, 0.3781], ["In", 0.9576, 0.6539, 0.2629], ["Y", 0.5559, 0.4872, 0.7705], ["In", 0.4146, 0.5942, 0.5381], ["Y", 0.208, 0.7712, 0.0233], ["O", 0.5499, 0.3671, 0.284], ["O", 0.2527, 0.5863, 0.9726], ["In", 0.299, 0.1223, 0.3791], ["Y", 0.7923, 0.5836, 0.046], ["O", 0.2994, 0.8398, 0.8729], ["In", 0.6306, 0.7965, 0.5255], ["O", 0.7215, 0.4525, 0.4467], ["In", 0.7017, 0.8499, 0.1836], ["O", 0.2875, 0.2023, 0.7479], ["O", 0.8185, 0.5355, 0.2342], ["O", 0.6113, 0.5555, 0.1182], ["In", 0.7559, 0.0511, 0.3955], ["Y", 0.9499, 0.8975, 0.0248], ["O", 0.3076, 0.1816, 0.2087], ["In", 0.9369, 0.8351, 0.5022], ["O", 0.6491, 0.1858, 0.6269], ["O", 0.946, 0.1092, 0.044], ["O", 0.1022, 0.0325, 0.9034], ["O", 0.9262, 0.473, 0.6045], ["O", 0.1538, 0.2953, 0.9989], ["O", 0.3297, 0.0979, 0.9727], ["Y", 0.2706, 0.85, 0.5541], ["O", 0.5925, 0.6278, 0.624], ["O", 0.2436, 0.4973, 0.5441], ["O", 0.0617, 0.5472, 0.385], ["Y", 0.5785, 0.3066, 0.4689], ["Y", 0.1629, 0.1102, 0.0737], ["In", 0.6883, 0.247, 0.7945], ["O", 0.1192, 0.0664, 0.3378], ["O", 0.0773, 0.5676, 0.7601], ["O", 0.0557, 0.751, 0.6071], ["Y", 0.8977, 0.4679, 0.807], ["O", 0.7407, 0.225, 0.4059], ["O", 0.43, 0.5922, 0.3537], ["Y", 0.3386, 0.2878, 0.9041]]}, "run_times": ["r²SCAN and HSE06 on the channel's crystal in our DFT code (4 atoms): 11 s on 16 vCPUs (Intel Xeon).", "melt, quench and vibrations of the glass with PET-MAD, 6 runs (105 atoms): 1,667 to 2,089 s each on 4 vCPUs (AMD EPYC).", "r²SCAN relaxation of the glass in our DFT code, 6 runs (105 atoms): 110 to 444 s each on 16 vCPUs (AMD EPYC, Intel Xeon).", "levels of the glass in our DFT code, once with HSE06 and twice with dielectric-dependent PBE0, 6 runs (105 atoms): 221 to 501 s each on 16 vCPUs (AMD EPYC, Intel Xeon).", "melt and quench of the insulator on the channel with PET-MAD, 10 runs (287 atoms): 706 to 2,665 s each on 16 vCPUs (AMD EPYC, Intel Xeon).", "r²SCAN relaxation of the stack in our DFT code, 10 runs (377 atoms): 378 to 695 s each on 16 vCPUs (AMD EPYC)."]}